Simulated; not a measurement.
{"formula": "Na5OsO4N", "space_group": "Cmcm", "property": "spin–orbit splittings at the band edges", "method": {"name": "r²SCAN with spin–orbit coupling", "program": "dft", "known_error": "In our tests on 11 semiconductors with no atom heavier than tellurium, r²SCAN's split-off energies were typically 5% under the measured ones (in Carrier and Wei, arXiv:cond-mat/0403409), while its gaps are usually too narrow, and its spin splittings have had only one test against measurement (Sakano et al., arXiv:1205.3005)."}, "notes": ["The bands, and so the gap, were made self-consistent with spin–orbit coupling, with no atom moved.", "The crystal has an inversion, which with time reversal keeps every level twofold, so no band's spins are split.", "Coordinates of k are in the reciprocal axes of the conventional cell.", "The remaining notes are on the crystal's structure and ground state.", "The gap in r²SCAN is typically 20 to 30% too narrow, by our tests."], "values": {"r²SCAN_gap_without_the_coupling_eV": 1.22, "r²SCAN_gap_with_the_coupling_eV": 1.24, "valence_top_at": "near k = (0, 0.67, 0)", "conduction_bottom_at": "Γ", "valence_spin_splitting_meV": 0, "valence_spin_splitting_coefficient_α_eV_Å": 0, "conduction_spin_splitting_meV": 0, "conduction_spin_splitting_coefficient_α_eV_Å": 0}, "structure": {"cell": {"a": 9.698, "b": 5.797, "c": 10.642}, "sites": [["Na", "4a", 0, 0, 0], ["Na", "8e", 0.3073, 0, 0], ["Na", "8g", 0.1932, 0.1278, 0.25], ["Os", "4c", 0, 0.6895, 0.25], ["O", "16h", 0.1385, 0.1973, 0.6276], ["N", "4c", 0, 0.399, 0.25]], "relaxed_in": "r²SCAN", "starting_structure": "a guess, made by putting other elements into another crystal's structure, and relaxing or resizing it with learned potentials"}, "ground_state": {"method": "r²SCAN", "program": "dft", "energy_above_hull_meV_per_atom": 0, "magnetic_order": "none"}, "notes_on_the_results": {"notes": ["Without the coupling, neither edge is a threefold level that lies clear of the other bands, so no split-off energy is given."]}, "run_times": {"this_property": ["r²SCAN+SOC single point with band energies (22 atoms, 32 k-points, with a search for the band edges over many further k-points): 29 s on 16 vCPUs (Intel Xeon)."]}}